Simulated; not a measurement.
{"material": "amorphous SiO₂/largely crystalline HfO₂ with an oxide layer of 75% Be and 25% Y", "family": "dipole layers between amorphous silica and largely crystalline hafnia", "design": {"dopant": "Be", "codopant": "Y", "share": 25}, "added_cations_1e14_per_cm2": {"Be": 5.44, "Y": 1.81}, "method": "Learned potentials made this structure. NEP89 quenched the two films, and PET-MAD relaxed them, and then, with every mass set to 25 u, melted the middle of the stack at 5000 K, held it at 3200 K for 4.5 ps, cooled it to 1400 K in 9 ps and then to 100 K, and relaxed it. r²SCAN at 500 eV (PAW, Γ point, dipole correction) then relaxed it for up to 12 steps, towards 0.12 eV/Å. Atoms tagged 0 stayed where the potentials put them, and those tagged 2 moved as one body. The undoped stacks' and crystalline oxides' values were calculated beforehand in the DFT code, with the same PAW files. A threshold shift is the vacuum step of a blank, which is the same stack with a layer of HfO₂, less this stack's.", "check_against_measurements": "This method missed its check: for six elements, differences between mean shifts were 0.32 V off, where 0.25 was allowed and predicting no change gives 0.44. That supports a large change's direction, and not its size. The other quantities are unchecked. No measured shift was compared for Be. Measured with Y alone, in other stacks: −0.14 V for 0.1 nm of its oxide, and −0.22 V for 0.7 nm (Zheng et al., IEEE Transactions on Electron Devices, 2022).", "limits": "There is no silicon channel, gate metal or fixed charge, and the layer was put at the interface by hand. The potentials have no explicit long-range electrostatics. PET-MAD's energies favour large dipoles more than r²SCAN's do, so it probably exaggerates differences between layers. The slab's free faces can set its gap. The melt's height is fixed by an assumed volume for each oxide, which the added thickness mostly repeats.", "note": "This is one small glass. Its step scatters from glass to glass by 0.6 to 1.2 V, depending on the layer, so only the mean of many is a prediction. A state's shares are as the DFT code divides it among the atoms, and another division would give other shares.", "zero_of_the_shifts": "The blank only adds HfO₂ to HfO₂, which should shift nothing, yet its vacuum step lies 0.26 ± 0.05 V from that of the stack with no layer, for an unknown cause. So the zero of these shifts is unsure by about that much, and those from the blank were mostly more negative than the measured ones. This layer's mean shift is negative from the blank and positive from the stack with no layer, so the calculation doesn't show which way it moves a threshold.", "threshold_shift_of_all_cells_V": {"mean": -0.084, "standard_error": 0.073, "cells": 128, "mean_from_the_stack_with_no_layer": 0.18}, "r2SCAN": {"vacuum_step_hafnia_less_silica_eV": -1.263, "slab_gap_eV": 4.314, "highest_filled_state_shares": {"O": 0.93, "Si": 0.01, "Hf": 0.01, "Y": 0.03, "Be": 0.01}, "lowest_empty_state_shares": {"O": 0.4, "Si": 0.0, "Hf": 0.6, "Y": 0.0, "Be": 0.0}, "threshold_shift_V": -0.643, "largest_force_left_eV_per_angstrom": 0.089, "dopants": {"Be": {"effective_coordination_number": 3.03, "oxygen_bond_angstrom": 1.574, "share_of_its_oxygens_on_Si": 0.56, "share_of_its_oxygens_on_Hf": 0.31}, "Y": {"effective_coordination_number": 5.26, "oxygen_bond_angstrom": 2.281, "share_of_its_oxygens_on_Si": 0.25, "share_of_its_oxygens_on_Hf": 0.67}}, "Si_O_Si_bridges": 44, "oxygens_on_one_Si": 8, "O_O_bonds": 0}, "structure_from_the_learned_potentials": {"cell_angstrom": [10.5, 10.5, 28.0], "elements": "O O O O O Si O Si O O O O Si O Si O Si O Si O O O O Si O Si Si Si O Si O O O Si O Si Si O Si Si O O Si O O Si O Si O O O O O O O Si Si O O O O Si O O O O O O Si O O Si O Hf O O O O Hf Hf O O Hf O O Hf O O Hf O Hf O O O O O Hf O Hf O O O O O O O Hf O O O Hf Hf Hf O O Hf O Hf Hf O O O Hf Hf Hf O O O O O O Hf Hf Hf O O Hf O O O O O O Hf O Y Be O Be Be O O O O Be O O Y O Be Be", "tags": "00010111010101100110000000010110111000000010110111001100010111111011110112222121121122112121222212112222122121122112121222111122211211121111121211111111111111111", "positions_angstrom": [[1.98, 3.914, 7.896], [7.871, 2.614, 8.014], [5.545, 5.747, 6.518], [4.169, 7.687, 9.805], [4.013, 0.08, 5.938], [0.771, 1.797, 11.644], [3.934, 4.019, 10.971], [1.11, 5.973, 11.363], [9.98, 6.447, 5.136], [10.228, 0.509, 12.02], [4.756, 4.007, 8.286], [3.173, 3.348, 13.528], [0.583, 4.335, 8.625], [5.515, 2.256, 13.11], [3.17, 8.2, 11.033], [0.914, 9.46, 8.875], [7.845, 2.907, 6.399], [0.112, 3.17, 11.957], [2.007, 0.051, 9.469], [8.814, 4.104, 5.878], [8.344, 1.584, 5.563], [6.611, 7.559, 8.195], [1.002, 4.284, 5.482], [5.262, 9.753, 6.554], [1.362, 9.98, 6.362], [8.335, 0.04, 6.086], [10.143, 5.045, 5.976], [8.664, 0.454, 11.436], [5.351, 8.254, 5.93], [6.614, 2.636, 12.049], [1.749, 1.221, 12.856], [2.798, 0.661, 8.189], [10.279, 5.89, 12.347], [7.324, 8.139, 11.493], [3.726, 0.769, 14.327], [9.176, 7.733, 5.774], [5.084, 4.227, 6.716], [10.095, 8.07, 7.071], [2.203, 3.553, 6.308], [0.196, 9.522, 7.427], [6.27, 3.27, 6.148], [4.989, 9.603, 8.141], [2.623, 1.966, 14.128], [9.394, 0.018, 7.341], [8.77, 1.266, 10.039], [5.139, 3.944, 9.885], [2.123, 1.965, 6.003], [3.624, 4.592, 12.513], [8.431, 9.365, 11.607], [6.097, 5.247, 10.077], [6.756, 10.362, 6.425], [8.835, 9.25, 5.157], [3.795, 8.174, 12.525], [6.371, 8.833, 10.382], [10.26, 2.956, 8.798], [2.582, 0.539, 6.59], [6.294, 7.138, 6.648], [2.824, 9.766, 10.621], [7.734, 7.048, 5.967], [4.684, 5.652, 13.03], [8.494, 4.153, 10.074], [7.477, 5.119, 10.909], [7.953, 6.67, 11.089], [2.17, 5.272, 12.332], [1.408, 1.375, 10.24], [10.331, 5.324, 7.579], [6.053, 2.668, 10.468], [0.838, 5.149, 9.994], [8.769, 2.737, 9.316], [7.257, 4.157, 12.237], [3.7, 4.014, 5.9], [5.494, 8.382, 9.119], [8.812, 10.098, 18.929], [1.813, 7.32, 21.336], [5.31, 0.637, 22.864], [0.062, 0.95, 21.038], [5.309, 3.444, 22.802], [1.698, 2.003, 15.418], [8.813, 2.07, 21.331], [5.441, 1.052, 16.857], [2.175, 4.525, 17.928], [1.81, 0.637, 22.859], [3.694, 3.435, 18.717], [6.8, 10.379, 17.667], [5.314, 8.697, 22.81], [5.314, 7.321, 21.341], [7.489, 7.805, 16.957], [5.188, 4.677, 18.638], [3.563, 9.986, 22.435], [2.073, 10.053, 18.867], [0.064, 9.988, 22.434], [3.768, 2.221, 17.084], [3.562, 0.951, 21.044], [8.813, 5.885, 22.861], [5.308, 5.883, 22.864], [7.066, 8.729, 20.859], [2.107, 0.889, 17.17], [0.062, 6.203, 21.042], [8.67, 1.052, 17.414], [5.317, 7.96, 19.128], [1.811, 5.884, 22.857], [3.562, 6.204, 21.041], [1.809, 3.444, 22.797], [7.062, 6.205, 21.049], [10.496, 8.074, 17.256], [3.556, 3.474, 20.847], [0.06, 4.733, 22.426], [6.032, 0.322, 15.069], [0.062, 8.724, 20.856], [2.963, 7.489, 16.892], [0.138, 3.459, 18.617], [3.558, 4.734, 22.428], [5.311, 2.07, 21.335], [8.812, 2.448, 19.129], [1.767, 7.502, 19.212], [7.064, 9.987, 22.44], [5.334, 2.11, 19.186], [1.811, 2.069, 21.328], [7.177, 8.733, 18.735], [1.816, 8.695, 22.805], [8.811, 3.446, 22.8], [0.057, 3.475, 20.843], [1.481, 6.296, 17.538], [3.486, 8.599, 18.521], [0.185, 9.329, 18.868], [1.822, 2.299, 19.112], [7.06, 3.478, 20.849], [7.062, 0.955, 21.05], [8.814, 8.696, 22.813], [10.338, 5.407, 18.649], [3.996, 10.088, 17.165], [7.06, 4.735, 22.433], [6.857, 3.598, 18.696], [10.349, 8.996, 15.393], [0.069, 5.702, 16.188], [8.817, 0.638, 22.861], [8.95, 6.437, 17.427], [8.912, 10.286, 15.707], [9.925, 3.098, 16.773], [7.782, 4.961, 17.652], [0.147, 0.687, 17.753], [3.571, 8.728, 20.854], [8.763, 7.486, 19.22], [8.814, 7.323, 21.341], [1.73, 7.421, 10.97], [6.988, 8.711, 14.981], [4.996, 7.207, 13.29], [5.038, 7.859, 14.804], [0.87, 10.343, 12.937], [9.688, 6.154, 13.912], [6.57, 7.925, 12.884], [1.011, 9.126, 13.716], [9.642, 4.572, 14.242], [7.707, 1.415, 12.285], [10.061, 4.237, 15.7], [1.617, 9.802, 16.052], [7.03, 2.352, 17.061], [3.266, 8.968, 14.8], [9.206, 7.476, 14.617], [5.223, 1.09, 13.998], [10.146, 4.333, 12.832]]}, "structure_after_r2SCAN": {"cell_angstrom": [10.5, 10.5, 28.0], "elements": "O O O O O Si O Si O O O O Si O Si O Si O Si O O O O Si O Si Si Si O Si O O O Si O Si Si O Si Si O O Si O O Si O Si O O O O O O O Si Si O O O O Si O O O O O O Si O O Si O Hf O O O O Hf Hf O O Hf O O Hf O O Hf O Hf O O O O O Hf O Hf O O O O O O O Hf O O O Hf Hf Hf O O Hf O Hf Hf O O O Hf Hf Hf O O O O O O Hf Hf Hf O O Hf O O O O O O Hf O Y Be O Be Be O O O O Be O O Y O Be Be", "tags": "00010111010101100110000000010110111000000010110111001100010111111011110112222121121122112121222212112222122121122112121222111122211211121111121211111111111111111", "positions_angstrom": [[1.98, 3.914, 7.896], [7.871, 2.614, 8.014], [5.545, 5.747, 6.518], [4.195, 7.687, 9.773], [4.013, 0.08, 5.938], [0.791, 1.822, 11.575], [3.929, 4.026, 10.925], [1.155, 5.991, 11.329], [9.98, 6.447, 5.136], [10.258, 0.538, 11.977], [4.756, 4.007, 8.286], [3.203, 3.371, 13.461], [0.583, 4.335, 8.625], [5.592, 2.39, 13.101], [3.202, 8.204, 10.993], [0.914, 9.46, 8.875], [7.845, 2.907, 6.399], [0.115, 3.192, 11.821], [2.012, 0.044, 9.456], [8.814, 4.104, 5.878], [8.344, 1.584, 5.563], [6.611, 7.559, 8.195], [1.002, 4.284, 5.482], [5.262, 9.753, 6.554], [1.362, 9.98, 6.362], [8.335, 0.04, 6.086], [10.143, 5.045, 5.976], [8.686, 0.508, 11.426], [5.351, 8.254, 5.93], [6.693, 2.738, 12.036], [1.795, 1.249, 12.76], [2.798, 0.661, 8.189], [10.308, 5.886, 12.28], [7.384, 8.165, 11.403], [3.817, 0.77, 14.139], [9.176, 7.733, 5.774], [5.084, 4.227, 6.716], [10.095, 8.07, 7.071], [2.203, 3.553, 6.308], [0.196, 9.522, 7.427], [6.27, 3.27, 6.148], [4.989, 9.603, 8.141], [2.702, 1.96, 14.019], [9.394, 0.018, 7.341], [8.761, 1.289, 10.017], [5.158, 3.973, 9.873], [2.123, 1.965, 6.003], [3.665, 4.612, 12.464], [8.443, 9.422, 11.602], [6.088, 5.297, 10.066], [6.756, 10.362, 6.425], [8.835, 9.25, 5.157], [3.884, 8.154, 12.452], [6.404, 8.893, 10.34], [10.26, 2.956, 8.798], [2.582, 0.539, 6.59], [6.294, 7.138, 6.648], [2.842, 9.773, 10.607], [7.734, 7.048, 5.967], [4.769, 5.63, 12.96], [8.507, 4.218, 9.981], [7.512, 5.191, 10.824], [8.03, 6.736, 10.911], [2.229, 5.342, 12.319], [1.415, 1.381, 10.18], [10.331, 5.324, 7.579], [6.109, 2.73, 10.465], [0.888, 5.151, 9.974], [8.768, 2.761, 9.302], [7.359, 4.25, 12.176], [3.7, 4.014, 5.9], [5.511, 8.395, 9.107], [8.958, 9.997, 18.671], [2.012, 7.186, 21.052], [5.51, 0.503, 22.58], [0.262, 0.817, 20.753], [5.508, 3.31, 22.518], [1.801, 1.962, 15.319], [9.013, 1.936, 21.047], [5.617, 0.974, 16.635], [2.367, 4.428, 17.675], [2.01, 0.504, 22.575], [3.896, 3.356, 18.444], [6.973, 10.202, 17.304], [5.513, 8.564, 22.526], [5.513, 7.187, 21.056], [7.629, 7.648, 16.728], [5.403, 4.568, 18.368], [3.763, 9.852, 22.151], [2.226, 9.907, 18.65], [0.263, 9.854, 22.149], [3.956, 2.15, 16.821], [3.761, 0.818, 20.76], [9.012, 5.751, 22.577], [5.507, 5.75, 22.579], [7.266, 8.595, 20.574], [2.295, 0.798, 17.004], [0.261, 6.07, 20.757], [8.865, 0.961, 17.156], [5.496, 7.84, 18.854], [2.01, 5.75, 22.573], [3.761, 6.07, 20.757], [2.008, 3.311, 22.512], [7.261, 6.071, 20.764], [10.694, 7.954, 16.991], [3.755, 3.34, 20.562], [0.259, 4.6, 22.142], [6.141, 0.278, 14.803], [0.261, 8.591, 20.571], [3.111, 7.441, 16.598], [0.33, 3.377, 18.352], [3.758, 4.6, 22.143], [5.51, 1.936, 21.05], [9.002, 2.348, 18.874], [1.99, 7.336, 18.936], [7.263, 9.853, 22.155], [5.529, 1.987, 18.896], [2.01, 1.935, 21.044], [7.354, 8.614, 18.463], [2.015, 8.562, 22.521], [9.01, 3.312, 22.516], [0.256, 3.341, 20.559], [1.677, 6.191, 17.234], [3.657, 8.483, 18.271], [0.329, 9.215, 18.608], [2.024, 2.176, 18.826], [7.26, 3.344, 20.564], [7.262, 0.821, 20.766], [9.013, 8.563, 22.529], [10.537, 5.315, 18.344], [4.151, 10.021, 16.959], [7.26, 4.601, 22.148], [7.07, 3.494, 18.424], [10.517, 8.932, 15.161], [0.275, 5.568, 15.879], [9.016, 0.504, 22.577], [9.135, 6.34, 17.118], [9.09, 10.221, 15.449], [10.07, 2.971, 16.541], [8.011, 4.835, 17.382], [0.314, 0.571, 17.544], [3.77, 8.594, 20.57], [8.968, 7.383, 18.932], [9.013, 7.19, 21.057], [1.762, 7.434, 10.911], [7.113, 8.68, 14.852], [5.124, 7.166, 13.212], [5.182, 7.816, 14.706], [0.966, 10.339, 12.789], [9.771, 6.06, 13.851], [6.657, 7.847, 12.779], [1.131, 9.079, 13.485], [9.589, 4.472, 14.09], [7.778, 1.509, 12.283], [10.173, 4.113, 15.477], [1.759, 9.75, 15.843], [7.22, 2.237, 16.812], [3.43, 8.945, 14.635], [9.316, 7.386, 14.527], [5.302, 1.116, 13.832], [10.073, 4.317, 12.673]]}, "run_times": ["melt and quench of 2 cells with the learned potential PET-MAD, 64 runs (161 atoms): 2,073 to 7,025 s each on 4 vCPUs (AMD EPYC, Intel Xeon).", "r²SCAN relaxation, 128 runs (161 atoms): 112 to 794 s each on 16 vCPUs (AMD EPYC, Intel Xeon).", "HSE06 single point, 4 runs (161 atoms): 350 to 705 s each on 16 vCPUs (AMD EPYC, Intel Xeon)."]}